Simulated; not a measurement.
{"formula": "ZrOS", "space_group": "P4/nmm", "property": "large polarons", "method": {"name": "r²SCAN, by Fröhlich's model and Feynman's solution of it, from the band masses, the Born charges and the vibrations at Γ", "program": "dft", "known_error": "In our tests on six simple semiconductors and halides, the electrons' coupling lay within 20% of the value that follows from measurements in five (listed by Devreese, arXiv:cond-mat/0004497) and was half of it in CuCl (whose measured phonon we took from memory), and holes, edges of d or f bands and compounds of Pb, Bi or Po weren't tested."}, "notes": ["Masses are in electron masses, at the polar phonons' energy from each band edge, and α is the Fröhlich coupling. The model leaves out short-range forces, which can trap a carrier whatever its α.", "The remaining notes are on the crystal's structure and ground state.", "A real form can lie above another if it is made at high pressure or temperature. DFT can also misrank two forms, as r²SCAN puts rutile above anatase, and hcp Co above bcc.", "The gap in r²SCAN is typically 20 to 30% too narrow, by our tests."], "caution": "Some of these results are doubtful; see the notes after them.", "structure": {"origin_choice": 2, "cell": {"a": 3.601, "c": 6.377}, "sites": [["Zr", "2c", 0.25, 0.25, 0.1958], ["O", "2a", 0.75, 0.25, 0], ["S", "2c", 0.25, 0.25, 0.6288]], "relaxed_in": "r²SCAN", "starting_structure": "a calculated one from the Materials Project"}, "values": {"electron_frohlich_coupling": 0.661, "electron_polaron_binding_meV": 38, "electron_polaron_mass_m_e": 0.49, "hole_frohlich_coupling": 0.781, "hole_polaron_binding_meV": 45, "hole_polaron_mass_m_e": 0.69, "mean_longitudinal_polar_phonon_meV": 56}, "ground_state": {"method": "r²SCAN", "program": "dft", "energy_above_hull_meV_per_atom": 29, "magnetic_order": "none"}, "notes_on_the_results": {"notes": ["ε∞ is 9.23 and ε₀ is 21.8, and 1/ε∞ − 1/ε₀, as a mean over directions, is 0.0625. The longitudinal polar modes that screen most lie between 30 and 77 meV.", "Electrons, at Γ: the conductivity mass is 0.43, and α uses ⟨√m⟩² = 0.45. Summed over the polar modes, α is 0.66, and with a mean phonon of 57 meV the length √(ħ/2mω) is 12.2 Å. The polaron is bound by 37.7 meV, and its mass is 0.49.", "Holes, at Γ: the conductivity mass is 0.59, and α uses ⟨√m⟩² = 0.63, over 2 bands. Summed over the polar modes, α is 0.78, and with a mean phonon of 57 meV the length √(ħ/2mω) is 10.3 Å. The polaron is bound by 44.6 meV, and its mass is 0.69. By direction and band, the masses run from about 0.23 to 1.4 or more, so one mass stands for them only roughly.", "With so narrow a calculated gap, ε∞ and a light band's mass can be far off, and the polarons' values with them.", "The remaining notes are on the crystal's structure and ground state.", "The crystal lies 29 meV per atom above another structure of this formula, a measured one (COD 9009070) in space group P2_13."]}, "run_times": {"this_property": ["r²SCAN DFPT Γ-point phonons, permittivity and Born charges with their ground state (6 atoms, 294 k-points, further k-points of its own for the field's response): 19 s on 16 vCPUs (AMD EPYC).", "r²SCAN single point with band energies (6 atoms, 100 k-points, bands at 49 k-points): 5 s on 4 vCPUs (AMD EPYC).", "Together these used 5.4 vCPU-minutes."]}}